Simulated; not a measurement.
{"formula": "C13H19NO4S", "space_group": "P2_1", "property": "spin–orbit splittings at the band edges", "method": {"name": "r²SCAN with spin–orbit coupling", "program": "dft", "known_error": "In our tests on 11 semiconductors with no atom heavier than tellurium, r²SCAN's split-off energies were typically 5% under the measured ones (in Carrier and Wei, arXiv:cond-mat/0403409), while its gaps are usually too narrow, and its spin splittings have had only one test against measurement (Sakano et al., arXiv:1205.3005)."}, "notes": ["The bands, and so the gap, were made self-consistent with spin–orbit coupling, with no atom moved.", "Coordinates of k are in the reciprocal axes of the conventional cell.", "The remaining notes are on the crystal's structure and ground state.", "In a crystal of molecules, the gap in r²SCAN+rVV10 was typically 35 to 45% narrower than by G₀W₀ in our tests."], "values": {"r²SCAN_gap_without_the_coupling_eV": 3.6, "r²SCAN_gap_with_the_coupling_eV": 3.6, "valence_top_at": "near k = (0.5, 0, −0.46)", "conduction_bottom_at": "zone-boundary point k = (0.5, 0, 0)", "valence_spin_splitting_meV": 0, "valence_spin_splitting_coefficient_α_eV_Å": "under 0.05", "conduction_spin_splitting_meV": 0, "conduction_spin_splitting_coefficient_α_eV_Å": "under 0.05"}, "structure": {"cell": {"a": 7.503, "b": 6.859, "c": 12.136, "beta": 97.77}, "sites": [["C", "2a", 0.0277, 0.0103, 0.3266], ["C", "2a", 0.062, 0.8146, 0.1575], ["C", "2a", 0.0888, 0.0135, 0.2126], ["C", "2a", 0.1115, 0.0978, 0.6431], ["C", "2a", 0.1849, 0.2572, 0.7295], ["C", "2a", 0.277, 0, 0.6113], ["C", "2a", 0.3054, 0.8546, 0.8077], ["C", "2a", 0.3793, 0.1587, 0.5521], ["C", "2a", 0.3892, 0.2088, 0.7488], ["C", "2a", 0.392, 0.9833, 0.7272], ["C", "2a", 0.4199, 0.4026, 0.2785], ["C", "2a", 0.4688, 0.2895, 0.6483], ["C", "2a", 0.4653, 0.2844, 0.8628], ["H", "2a", 0.013, 0.1224, 0.16], ["H", "2a", 0.0268, 0.1562, 0.3625], ["H", "2a", 0.0825, 0.8196, 0.0702], ["H", "2a", 0.1144, 0.9167, 0.3842], ["H", "2a", 0.1547, 0.706, 0.1988], ["H", "2a", 0.1672, 0.8947, 0.8159], ["H", "2a", 0.2302, 0.0548, 0.22], ["H", "2a", 0.2487, 0.8648, 0.5648], ["H", "2a", 0.2885, 0.2418, 0.4918], ["H", "2a", 0.305, 0.704, 0.779], ["H", "2a", 0.3451, 0.4772, 0.3368], ["H", "2a", 0.3402, 0.4059, 0.1962], ["H", "2a", 0.3819, 0.8601, 0.8908], ["H", "2a", 0.3852, 0.7745, 0.3399], ["H", "2a", 0.4357, 0.4429, 0.6354], ["H", "2a", 0.4327, 0.2499, 0.3039], ["H", "2a", 0.4325, 0.6908, 0.0916], ["H", "2a", 0.4791, 0.0884, 0.5079], ["H", "2a", 0.4842, 0.9335, 0.1386], ["O", "2a", 0.0451, 0.5666, 0.3909], ["O", "2a", 0.1549, 0.4431, 0.6795], ["O", "2a", 0.2547, 0.4879, 0.9844], ["O", "2a", 0.288, 0.1384, 0.022], ["N", "2a", 0.121, 0.2426, 0.8356], ["S", "2a", 0.2796, 0.2941, 0.9417]], "relaxed_in": "r²SCAN+rVV10", "starting_structure": "a measured one from the Crystallography Open Database"}, "ground_state": {"method": "r²SCAN+rVV10", "program": "dft", "energy_above_hull_meV_per_atom": 197, "magnetic_order": "none"}, "notes_on_the_results": {"notes": ["Without the coupling, neither edge is a threefold level that lies clear of the other bands, so no split-off energy is given.", "Spins at the valence edge: the band's two branches lie within 1 meV of each other. Near the zone-boundary point k = (0.5, 0, −0.5) they have no splitting that is linear in k, or one with a coefficient under 0.05 eV Å.", "Spins at the conduction edge: the band's two branches lie within 1 meV of each other. Near the zone-boundary point k = (0.5, 0, 0) they have no splitting that is linear in k, or one with a coefficient under 0.05 eV Å.", "The remaining notes are on the crystal's structure and ground state.", "Its volume ends 5% smaller than in the measured structure from which it began. The calculation leaves out thermal and zero-point expansion."]}, "run_times": {"this_property": ["r²SCAN single point, 2 runs (76 atoms): 24 s (18 k-points) and 36 s (60 k-points) on 16 vCPUs (Intel Xeon).", "r²SCAN single point with band energies, 3 runs (76 atoms, 18 k-points): from 20 s (bands at 10 k-points) to 92 s (bands at 68 k-points) on 16 vCPUs (Intel Xeon), summing to 2.5 min.", "r²SCAN+SOC single point with band energies (76 atoms, 18 k-points, with a search for the band edges over many further k-points): 6.6 min on 16 vCPUs (Intel Xeon).", "Together these used 2.7 vCPU-hours."]}}